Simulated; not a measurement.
{"formula": "Co3MnS4", "space_group": "P-43m", "property": "magnetic ground state among collinear orders", "method": {"name": "r²SCAN", "program": "dft", "known_error": "On insulators without a U in our tests, it told rightly whether a magnet has a net moment or is an antiferromagnet in 124 of 135, missed measured ordered moments by 0.4 μB on average, and gave an order to 9 of 22 that really have none. Its competing phases and elements may have used one too. Put on one zero, their energies agreed within 0.13 meV per atom in nine of ten, but about one magnetic run in fifty ended in another state."}, "notes": ["The moments are spins alone, and a site's is that within a sphere whose radius is about 0.4 of its atom's shortest bond.", "r²SCAN's large moments can open a gap in a chalcogenide or pnictide of Fe, Co or Ni that is really a metal, as FeSe is, though a real gap may also be over twice as wide."], "caution": "Some of these results are doubtful; see the notes after them.", "values": {"magnetic_order": "ferrimagnetic", "kind_of_order_is_decided_in_this_method": true, "net_moment_μB_per_formula_unit": 4.0, "magnetisation_T": 0.3, "site_moments_μB": {"Co": 2.17, "Mn": -3.2, "S": 0.1}, "list_of_orders": [{"order": "the ground state's order (spins opposed in all of the Co–Mn pairs at 2.68 Å and none of the Co–Co pairs at 3.80 Å)", "energy_meV_per_magnetic_atom": 0}, {"order": "spins opposed in 5/6 of the Co–Mn pairs at 2.68 Å and 1/3 of the Co–Co pairs at 3.80 Å", "energy_meV_per_magnetic_atom": 9.9}, {"order": "spins opposed in 2/3 of the Co–Mn pairs at 2.68 Å and half of the Co–Co pairs at 3.80 Å", "energy_meV_per_magnetic_atom": 28}]}, "structure": {"cell": {"a": 5.367}, "sites": [["Co", "3c", 0, 0.5, 0.5], ["Mn", "1b", 0.5, 0.5, 0.5], ["S", "4e", 0.2562, 0.2562, 0.2562]], "relaxed_in": "r²SCAN", "starting_structure": "a calculated one from the Alexandria database"}, "ground_state": {"method": "r²SCAN", "program": "dft", "energy_above_hull_meV_per_atom": 132}, "notes_on_the_results": {"notes": ["By their coarse meshes of k-points, the list's energies can be several meV off.", "Spins are opposed in all of the Co–Mn pairs at 2.68 Å and in none of the Co–Co pairs at 3.80 Å.", "This is the lowest state found from eight collinear starts. The list's distances and energies, per Co or Mn atom, are from rougher runs with fewer k-points, on the structure relaxed from parallel spins. Some spins of a parallel start turned over by themselves, so there is no relaxed parallel state to compare with. The list leaves out further states, from +58 up."]}}